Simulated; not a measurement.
{"formula": "AuSO4", "space_group": "C2/c", "property": "effective masses", "method": {"name": "r²SCAN without spin–orbit coupling or phonons, as the bare bands' conductivity masses, averaged over each edge's carriers at 300 K", "program": "The DFT code and BoltzTraP2 26.3.1"}, "notes": ["A carrier's mass is the harmonic mean over directions.", "The distance to the next band is the least at one k-point, among the states within 0.1 eV of the edge.", "Spin–orbit coupling on its heavy atoms can change the masses markedly.", "The moments are held in their order, which a real crystal may have lost at 300 K. Another order, even of nearly the same energy, can halve or double a heavy mass.", "Coordinates of k are in the reciprocal axes of the conventional cell.", "The remaining notes are on the crystal's structure and ground state.", "r²SCAN can choose the wrong magnetic order, or give one to a crystal that really has none."], "caution": "Some of these results are doubtful; see the notes after them.", "structure": {"cell": {"a": 8.063, "b": 5.197, "c": 8.284, "beta": 96.78}, "sites": [["Au", "4c", 0.25, 0.25, 0], ["S", "4e", 0, 0.0833, 0.25], ["O", "8f", 0.013, 0.2443, 0.104], ["O", "8f", 0.1534, 0.0779, 0.7755]], "relaxed_in": "r²SCAN", "starting_structure": "a calculated one from the Alexandria database"}, "values": {"electron_mass_mₑ": 17, "electron_masses_by_direction_mₑ": {"at 7° from c": 9.9, "at 7° from the normal to the bc plane": 22, "along b": 29}, "electron_density_of_states_mass_mₑ": 16, "effective_density_of_conduction_states_at_300_K_per_cm3": 1.6e+21, "conduction_bottom_at": "near k = (0.36, 0, −0.47)", "distance_to_the_next_conduction_band_of_its_spin_eV": 1.99, "hole_mass_mₑ": 9.5, "hole_masses_by_direction_mₑ": {"at 3° from the normal to the bc plane": 7.4, "along b": 9.3, "at 3° from c": 14}, "hole_density_of_states_mass_mₑ": 11, "effective_density_of_valence_states_at_300_K_per_cm3": 9.6e+20, "valence_top_at": "zone-boundary point k = (0.5, 0.5, 0)", "distance_to_the_next_valence_band_of_its_spin_eV": 1.01}, "ground_state": {"method": "r²SCAN", "program": "dft", "energy_above_hull_meV_per_atom": 68, "magnetic_order": "antiferromagnetic"}, "notes_on_the_results": {"notes": ["The gap of these bands, 1.07 eV, is well under HSE06's, 2.40, so their edges may be other states than the real ones, or have other shapes.", "The remaining notes are on the crystal's structure and ground state.", "The crystal lies 68 meV per atom above another structure of this formula, a measured one (COD 1510264) in space group Pbca.", "Without a U, the gap in r²SCAN of a compound with moments on an open d shell can be several times too narrow."], "on_the_method": {"known_error": "We have no test on magnets or on bands as narrow as its electrons' and holes', whose masses depend strongly on the functional, and whose real carriers often hop as small polarons."}}, "run_times": {"this_property": ["r²SCAN single point with band energies, 5 runs (12 atoms, 256 k-points, spin-polarised): from 15 s (bands at 320 k-points) to 37 s (bands at 2 k-points) on 16 vCPUs, summing to 2.2 min.", "BoltzTraP2, band interpolation and Boltzmann transport (12 atoms, 4 bands, 424 irreducible k-points): 4 s on 4 vCPUs (Intel Xeon).", "Together these used 35 vCPU-minutes."]}}